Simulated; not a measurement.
{"formula": "La3Ru3Zn", "space_group": "P2_1/m", "property": "plasma frequency and Fermi velocity", "method": {"name": "r²SCAN", "program": "The DFT code and BoltzTraP2 26.3.1", "known_error": "In our tests on 28 metals, its plasma frequencies missed the measured ones by 13% in the median and were mostly too high, most of all in the magnets Fe and FeSn, at 1.7 and 2.6 times the measured."}, "notes": ["BoltzTraP2 interpolated the bands from 1416 irreducible k-points. The sums over the Fermi surface are at 300 K, without spin–orbit coupling. The plasma frequency is Drude's, unscreened. All electrons are taken to have one mean free path λ, which isn't calculated. Correlations that make electrons heavier are left out."], "structure": {"cell": {"a": 4.393, "b": 13.232, "c": 5.807, "beta": 111.59}, "sites": [["La", "2e", 0.0578, 0.25, 0.0456], ["La", "4f", 0.3092, 0.101, 0.6049], ["Ru", "2e", 0.8168, 0.25, 0.4359], ["Ru", "4f", 0.4276, 0.5861, 0.8192], ["Zn", "2a", 0, 0, 0]], "relaxed_in": "r²SCAN", "starting_structure": "a calculated one from the Alexandria database"}, "values": {"plasma_frequency_eV": 2.48, "rms_fermi_velocity_1e5_m_per_s": 2.93, "resistivity_times_mean_free_path_1e-16_ohm_m2": 26.0, "lowest_plasma_frequency_eV": 2.19, "highest_plasma_frequency_eV": 2.9, "resistivity_times_mean_free_path_along_best_axis_1e-16_ohm_m2": 21.6, "resistivity_times_mean_free_path_along_worst_axis_1e-16_ohm_m2": 32.7}, "ground_state": {"method": "r²SCAN", "program": "dft", "energy_above_hull_meV_per_atom": 68, "magnetic_order": "none"}, "notes_on_the_results": {"notes": ["The plasma frequency is 2.90 eV normal to the bc plane, 2.30 along b and 2.19 along c, with a root mean square of 2.48. On their own k-mesh, these sums have 0.62 states per eV and atom at the Fermi level.", "The resistivity times λ is 21.6 × 10⁻¹⁶ Ω m² at 3° from the normal to the bc plane, 25.9 along b and 32.7 at 3° from c, with a harmonic mean of 26.0.", "The remaining notes are on the crystal's structure and ground state.", "The crystal's relaxation began in space group Cmcm with 14 atoms in the primitive cell, and didn't keep that symmetry."]}, "run_times": {"this_property": ["r²SCAN single point with band energies, 8 runs (14 atoms, 140 k-points): from 36 s (bands at 320 k-points) to 1.8 min (bands at 564 k-points) on 16 vCPUs, summing to 9.5 min.", "BoltzTraP2, band interpolation and Boltzmann transport, 4 runs (14 atoms, 7 bands): from 3 s (90 irreducible k-points) to 12 s (1,416 irreducible k-points) on 4 vCPUs (AMD EPYC), summing to 23 s.", "Together these used 2.6 vCPU-hours."]}}